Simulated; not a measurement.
{"material": "amorphous Hf₀.₇Nd₀.₃O₁.₈₅ on 4H-SiC", "family": "amorphous insulators on GaN and silicon carbide", "design": {"channel": "4H-SiC", "host": "Hf", "guest": "Nd", "share": 0.3, "nitrogen": 0}, "what": "one periodic stack of amorphous Hf₀.₇Nd₀.₃O₁.₈₅ and 4H-SiC(0001), with two interfaces", "formula": "Hf23Nd10C120H24O73Si120", "method": "Quenched from the melt with the learned potential PET-MAD, and partly relaxed in r²SCAN (our DFT code) with the channel's inner planes held. The barriers use this stack's line-up, HSE06 edges for the channel, and dielectric-dependent PBE0 edges for the vibrating glass. The channel is two mirrored halves, whose backs are capped with hydrogen and face each other across a gap.", "check_against_measurements": {"summary": "Barriers for holes were compared with 18 photoemission values from three groups, mostly of simple oxides on GaN. A change of insulator within one group's values was 0.63 eV off, against 1.03 eV for predicting no change, but among the metal oxides alone it was hardly better than predicting no change. Barriers for electrons failed the same check (1.6 eV off, no better than no change), and oxynitrides, the interface's own dipole and the other properties are unchecked.", "properties": {"barrier for holes": {"bar": "missed, with an error in a change of 0.63 eV, where 0.5 was allowed and predicting no change gives 1.03", "least_change_taken_as_resolved": "0.65 eV"}}, "failed": {"barrier for electrons": "an error in a change of 1.63 eV, against a bar of 0.50 and 1.60 for predicting no change"}}, "known_limit": "Against 12 measured cases on GaN and SiC, ten of this method's conduction edges were within about 0.8 eV, as often high as low. MgO's was about 3 eV too low, and that of an oxide of Al and Ti 1.5 eV too high. So a change in the barrier for electrons between insulators was no better than predicting none. Where our DFT code holds a lanthanide's 4f shell in the core, it uses pslibrary's PAW files with an added f projector. That projector was set by agreement with VASP, so a repeat in VASP isn't wholly independent.", "caveats": ["The learned potential treated Nd as La. DFT has Nd with its 4f shell in the core, so the edges leave out any 4f levels.", "By our own rule, a cell is partly crystallised if its cations' strongest Bragg peak is over half a perfect crystal's. Glassy ones have 0.15 to 0.4 of it, and some lie between.", "The hybrid's gaps of these glasses can miss those of real films by about 2 eV either way. Silica's is 9.9 eV against a measured 8.9 (Afanas'ev and Stesmans, 2000), and MgO's barriers on GaN are 2.3 eV for holes and 0.1 for electrons, against a measured 1.2 and 2.8 (Supardan and colleagues, 2019)."], "against_photoemission": "This very pair wasn't compared. In the check's HfO₂ on 4H-SiC, the insulator's conduction edge over the channel's valence edge is 0.23 eV above one group's measured value, and the barrier for holes is 0.57 eV above one group's measured value. This design may miss by another amount.", "quench_ps": 13.8, "partly_crystallised": false, "strongest_bragg_peak_of_the_cations": 0.302, "barriers_ev": {"electrons": 0.264, "holes": 2.442}, "r2scan_gap_at_one_k_point_ev": 1.96, "largest_force_left_ev_angstrom": 0.048, "structure_from_learned_potential": {"lattice_angstrom": [[9.228, 5.328, 0.0], [-9.228, 5.328, 0.0], [0.0, 0.0, 45.614]], "sites_fractional": [["Si", 0.0026, 0.4961, 0.6007], ["Si", 0.1694, 0.8324, 0.6013], ["Si", 0.0021, 0.9994, 0.601], ["Si", 0.1685, 0.3324, 0.5992], ["Si", 0.3366, 0.6644, 0.6004], ["Si", 0.3339, 0.1645, 0.6013], ["Si", 0.5024, 0.4979, 0.5993], ["Si", 0.6682, 0.83, 0.6008], ["Si", 0.502, 0.999, 0.6015], ["Si", 0.6684, 0.3325, 0.6014], ["Si", 0.8352, 0.6655, 0.6005], ["Si", 0.8373, 0.1694, 0.5993], ["C", 0.1694, 0.6659, 0.5878], ["C", 0.3352, 0.9988, 0.5875], ["C", 0.1688, 0.165, 0.5871], ["C", 0.336, 0.5, 0.5863], ["C", 0.5018, 0.8326, 0.5876], ["C", 0.5006, 0.33, 0.5873], ["C", 0.6692, 0.6657, 0.5864], ["C", 0.8346, 0.9981, 0.5875], ["C", 0.6664, 0.1655, 0.5872], ["C", 0.8356, 0.4979, 0.5875], ["C", 0.0031, 0.8328, 0.5874], ["C", 0.0035, 0.3339, 0.5855], ["Si", 0.1671, 0.6666, 0.5458], ["Si", 0.3336, 0.9999, 0.5458], ["Si", 0.167, 0.1661, 0.5456], ["Si", 0.3337, 0.5004, 0.5452], ["Si", 0.5002, 0.8334, 0.5457], ["Si", 0.4999, 0.3323, 0.5457], ["Si", 0.6673, 0.6668, 0.5454], ["Si", 0.8335, 0.9993, 0.5458], ["Si", 0.6661, 0.1664, 0.5457], ["Si", 0.8335, 0.4992, 0.5458], ["Si", 0.0007, 0.8334, 0.5458], ["Si", 0.0004, 0.3337, 0.545], ["C", 0.1667, 0.5, 0.5319], ["C", 0.3333, 0.8333, 0.5319], ["C", 0.1667, 1.0, 0.5319], ["C", 0.3333, 0.3333, 0.5319], ["C", 0.5, 0.6667, 0.5319], ["C", 0.5, 0.1667, 0.5319], ["C", 0.6667, 0.5, 0.5319], ["C", 0.8333, 0.8333, 0.5319], ["C", 0.6667, 1.0, 0.5319], ["C", 0.8333, 0.3333, 0.5319], ["C", 0.0, 0.6667, 0.5319], ["C", 0.0, 0.1667, 0.5319], ["Si", 0.1667, 0.5, 0.4904], ["Si", 0.3333, 0.8333, 0.4904], ["Si", 0.1667, 1.0, 0.4904], ["Si", 0.3333, 0.3333, 0.4904], ["Si", 0.5, 0.6667, 0.4904], ["Si", 0.5, 0.1667, 0.4904], ["Si", 0.6667, 0.5, 0.4904], ["Si", 0.8333, 0.8333, 0.4904], ["Si", 0.6667, 1.0, 0.4904], ["Si", 0.8333, 0.3333, 0.4904], ["Si", 0.0, 0.6667, 0.4904], ["Si", 0.0, 0.1667, 0.4904], ["C", 0.1667, 0.6667, 0.4766], ["C", 0.3333, 0.0, 0.4766], ["C", 0.1667, 0.1667, 0.4766], ["C", 0.3333, 0.5, 0.4766], ["C", 0.5, 0.8333, 0.4766], ["C", 0.5, 0.3333, 0.4766], ["C", 0.6667, 0.6667, 0.4766], ["C", 0.8333, 0.0, 0.4766], ["C", 0.6667, 0.1667, 0.4766], ["C", 0.8333, 0.5, 0.4766], ["C", 0.0, 0.8333, 0.4766], ["C", 0.0, 0.3333, 0.4766], ["Si", 0.1667, 0.6667, 0.4352], ["Si", 0.3333, 0.0, 0.4352], ["Si", 0.1667, 0.1667, 0.4352], ["Si", 0.3333, 0.5, 0.4352], ["Si", 0.5, 0.8333, 0.4352], ["Si", 0.5, 0.3333, 0.4352], ["Si", 0.6667, 0.6667, 0.4352], ["Si", 0.8333, 0.0, 0.4352], ["Si", 0.6667, 0.1667, 0.4352], ["Si", 0.8333, 0.5, 0.4352], ["Si", 0.0, 0.8333, 0.4352], ["Si", 0.0, 0.3333, 0.4352], ["C", 1.0, 0.5, 0.4215], ["C", 0.1667, 0.8333, 0.4215], ["C", 0.0, 0.0, 0.4215], ["C", 0.1667, 0.3333, 0.4215], ["C", 0.3333, 0.6667, 0.4215], ["C", 0.3333, 0.1667, 0.4215], ["C", 0.5, 0.5, 0.4215], ["C", 0.6667, 0.8333, 0.4215], ["C", 0.5, 1.0, 0.4215], ["C", 0.6667, 0.3333, 0.4215], ["C", 0.8333, 0.6667, 0.4215], ["C", 0.8333, 0.1667, 0.4215], ["Si", 1.0, 0.5, 0.38], ["Si", 0.1667, 0.8333, 0.38], ["Si", 0.0, 0.0, 0.38], ["Si", 0.1667, 0.3333, 0.38], ["Si", 0.3333, 0.6667, 0.38], ["Si", 0.3333, 0.1667, 0.38], ["Si", 0.5, 0.5, 0.38], ["Si", 0.6667, 0.8333, 0.38], ["Si", 0.5, 1.0, 0.38], ["Si", 0.6667, 0.3333, 0.38], ["Si", 0.8333, 0.6667, 0.38], ["Si", 0.8333, 0.1667, 0.38], ["C", 0.1667, 0.6667, 0.3662], ["C", 0.3333, 0.0, 0.3662], ["C", 0.1667, 0.1667, 0.3662], ["C", 0.3333, 0.5, 0.3662], ["C", 0.5, 0.8333, 0.3662], ["C", 0.5, 0.3333, 0.3662], ["C", 0.6667, 0.6667, 0.3662], ["C", 0.8333, 0.0, 0.3662], ["C", 0.6667, 0.1667, 0.3662], ["C", 0.8333, 0.5, 0.3662], ["C", 0.0, 0.8333, 0.3662], ["C", 0.0, 0.3333, 0.3662], ["H", 0.1667, 0.6667, 0.3427], ["H", 0.3333, 0.0, 0.3427], ["H", 0.1667, 0.1667, 0.3427], ["H", 0.3333, 0.5, 0.3427], ["H", 0.5, 0.8333, 0.3427], ["H", 0.5, 0.3333, 0.3427], ["H", 0.6667, 0.6667, 0.3427], ["H", 0.8333, 0.0, 0.3427], ["H", 0.6667, 0.1667, 0.3427], ["H", 0.8333, 0.5, 0.3427], ["H", 0.0, 0.8333, 0.3427], ["H", 0.0, 0.3333, 0.3427], ["Si", 0.9969, 0.4984, 0.0006], ["Si", 0.1575, 0.828, 0.0004], ["Si", 0.9999, 1.0, 0.9992], ["Si", 0.1642, 0.3336, 0.9995], ["Si", 0.329, 0.6664, 0.0008], ["Si", 0.3336, 0.1727, 0.9982], ["Si", 0.4981, 0.5069, 0.999], ["Si", 0.6661, 0.8387, 0.0003], ["Si", 0.4926, 0.9994, 0.9991], ["Si", 0.6662, 0.3319, 0.9977], ["Si", 0.8255, 0.6652, 0.0007], ["Si", 0.8351, 0.1662, 0.9984], ["C", 0.1632, 0.6651, 0.0142], ["C", 0.3268, 0.0002, 0.0128], ["C", 0.1655, 0.1682, 0.0131], ["C", 0.3296, 0.4997, 0.0136], ["C", 0.4961, 0.834, 0.0135], ["C", 0.5016, 0.3383, 0.0121], ["C", 0.6629, 0.67, 0.0141], ["C", 0.8346, 0.0018, 0.0134], ["C", 0.6655, 0.165, 0.0122], ["C", 0.8306, 0.4989, 0.0134], ["C", 0.9944, 0.8322, 0.0139], ["C", 0.9982, 0.3329, 0.0135], ["Si", 0.1662, 0.6665, 0.0555], ["Si", 0.3323, 0.0003, 0.0546], ["Si", 0.1666, 0.167, 0.0548], ["Si", 0.3327, 0.4996, 0.0551], ["Si", 0.4993, 0.8336, 0.0551], ["Si", 0.5005, 0.3343, 0.0543], ["Si", 0.6659, 0.6671, 0.0553], ["Si", 0.8337, 0.0005, 0.055], ["Si", 0.6666, 0.1664, 0.0543], ["Si", 0.8325, 0.4993, 0.055], ["Si", 0.999, 0.8335, 0.0552], ["Si", 0.9995, 0.3329, 0.0551], ["C", 0.1667, 0.5, 0.0689], ["C", 0.3333, 0.8333, 0.0689], ["C", 0.1667, 1.0, 0.0689], ["C", 0.3333, 0.3333, 0.0689], ["C", 0.5, 0.6667, 0.0689], ["C", 0.5, 0.1667, 0.0689], ["C", 0.6667, 0.5, 0.0689], ["C", 0.8333, 0.8333, 0.0689], ["C", 0.6667, 1.0, 0.0689], ["C", 0.8333, 0.3333, 0.0689], ["C", 0.0, 0.6667, 0.0689], ["C", 0.0, 0.1667, 0.0689], ["Si", 0.1667, 0.5, 0.1104], ["Si", 0.3333, 0.8333, 0.1104], ["Si", 0.1667, 1.0, 0.1104], ["Si", 0.3333, 0.3333, 0.1104], ["Si", 0.5, 0.6667, 0.1104], ["Si", 0.5, 0.1667, 0.1104], ["Si", 0.6667, 0.5, 0.1104], ["Si", 0.8333, 0.8333, 0.1104], ["Si", 0.6667, 1.0, 0.1104], ["Si", 0.8333, 0.3333, 0.1104], ["Si", 0.0, 0.6667, 0.1104], ["Si", 0.0, 0.1667, 0.1104], ["C", 0.1667, 0.6667, 0.1242], ["C", 0.3333, 0.0, 0.1242], ["C", 0.1667, 0.1667, 0.1242], ["C", 0.3333, 0.5, 0.1242], ["C", 0.5, 0.8333, 0.1242], ["C", 0.5, 0.3333, 0.1242], ["C", 0.6667, 0.6667, 0.1242], ["C", 0.8333, 0.0, 0.1242], ["C", 0.6667, 0.1667, 0.1242], ["C", 0.8333, 0.5, 0.1242], ["C", 0.0, 0.8333, 0.1242], ["C", 0.0, 0.3333, 0.1242], ["Si", 0.1667, 0.6667, 0.1656], ["Si", 0.3333, 0.0, 0.1656], ["Si", 0.1667, 0.1667, 0.1656], ["Si", 0.3333, 0.5, 0.1656], ["Si", 0.5, 0.8333, 0.1656], ["Si", 0.5, 0.3333, 0.1656], ["Si", 0.6667, 0.6667, 0.1656], ["Si", 0.8333, 0.0, 0.1656], ["Si", 0.6667, 0.1667, 0.1656], ["Si", 0.8333, 0.5, 0.1656], ["Si", 0.0, 0.8333, 0.1656], ["Si", 0.0, 0.3333, 0.1656], ["C", 1.0, 0.5, 0.1793], ["C", 0.1667, 0.8333, 0.1793], ["C", 0.0, 0.0, 0.1793], ["C", 0.1667, 0.3333, 0.1793], ["C", 0.3333, 0.6667, 0.1793], ["C", 0.3333, 0.1667, 0.1793], ["C", 0.5, 0.5, 0.1793], ["C", 0.6667, 0.8333, 0.1793], ["C", 0.5, 1.0, 0.1793], ["C", 0.6667, 0.3333, 0.1793], ["C", 0.8333, 0.6667, 0.1793], ["C", 0.8333, 0.1667, 0.1793], ["Si", 1.0, 0.5, 0.2208], ["Si", 0.1667, 0.8333, 0.2208], ["Si", 0.0, 0.0, 0.2208], ["Si", 0.1667, 0.3333, 0.2208], ["Si", 0.3333, 0.6667, 0.2208], ["Si", 0.3333, 0.1667, 0.2208], ["Si", 0.5, 0.5, 0.2208], ["Si", 0.6667, 0.8333, 0.2208], ["Si", 0.5, 1.0, 0.2208], ["Si", 0.6667, 0.3333, 0.2208], ["Si", 0.8333, 0.6667, 0.2208], ["Si", 0.8333, 0.1667, 0.2208], ["C", 0.1667, 0.6667, 0.2346], ["C", 0.3333, 0.0, 0.2346], ["C", 0.1667, 0.1667, 0.2346], ["C", 0.3333, 0.5, 0.2346], ["C", 0.5, 0.8333, 0.2346], ["C", 0.5, 0.3333, 0.2346], ["C", 0.6667, 0.6667, 0.2346], ["C", 0.8333, 0.0, 0.2346], ["C", 0.6667, 0.1667, 0.2346], ["C", 0.8333, 0.5, 0.2346], ["C", 0.0, 0.8333, 0.2346], ["C", 0.0, 0.3333, 0.2346], ["H", 0.1667, 0.6667, 0.2581], ["H", 0.3333, 0.0, 0.2581], ["H", 0.1667, 0.1667, 0.2581], ["H", 0.3333, 0.5, 0.2581], ["H", 0.5, 0.8333, 0.2581], ["H", 0.5, 0.3333, 0.2581], ["H", 0.6667, 0.6667, 0.2581], ["H", 0.8333, 0.0, 0.2581], ["H", 0.6667, 0.1667, 0.2581], ["H", 0.8333, 0.5, 0.2581], ["H", 0.0, 0.8333, 0.2581], ["H", 0.0, 0.3333, 0.2581], ["O", 0.3434, 0.5487, 0.9113], ["Hf", 0.9465, 0.6327, 0.9381], ["O", 0.0767, 0.8123, 0.7581], ["Hf", 0.4, 0.8453, 0.8721], ["O", 0.1235, 0.092, 0.702], ["O", 0.4968, 0.5328, 0.9634], ["O", 0.9221, 0.2559, 0.7539], ["Hf", 0.1519, 0.9983, 0.6658], ["O", 0.964, 0.2185, 0.8074], ["O", 0.9285, 0.4186, 0.8351], ["Nd", 0.7614, 0.0372, 0.6706], ["O", 0.3373, 0.9953, 0.685], ["O", 0.3359, 0.4838, 0.6867], ["O", 0.6615, 0.8497, 0.9645], ["O", 0.548, 0.0503, 0.8574], ["O", 0.0229, 0.8142, 0.6892], ["O", 0.6454, 0.6833, 0.9131], ["Hf", 0.3739, 0.5337, 0.866], ["O", 0.5047, 0.5016, 0.6348], ["Hf", 0.9911, 0.8951, 0.7267], ["Hf", 0.5164, 0.6414, 0.6637], ["Hf", 0.2142, 0.7824, 0.7882], ["O", 0.8378, 0.6635, 0.636], ["O", 0.8199, 0.8067, 0.8566], ["O", 0.6619, 0.3309, 0.6377], ["Nd", 0.2815, 0.4408, 0.7922], ["O", 0.9865, 0.8068, 0.9108], ["Nd", 0.5693, 0.127, 0.7399], ["Hf", 0.0518, 0.2191, 0.7268], ["O", 0.0022, 0.5002, 0.9639], ["Hf", 0.1498, 0.4511, 0.6661], ["Hf", 0.9313, 0.3886, 0.7923], ["O", 0.8457, 0.1836, 0.634], ["O", 0.399, 0.9648, 0.772], ["O", 0.2472, 0.9015, 0.8777], ["Hf", 0.8277, 0.8395, 0.8986], ["Hf", 0.6473, 0.7819, 0.7295], ["O", 0.5148, 0.3568, 0.759], ["O", 0.4582, 0.5811, 0.8204], ["O", 0.8512, 0.1652, 0.9623], ["O", 0.4864, 0.609, 0.7496], ["O", 0.6576, 0.8178, 0.637], ["O", 0.0358, 0.3323, 0.9089], ["O", 0.4789, 0.1773, 0.9079], ["O", 0.0486, 0.7494, 0.8141], ["O", 0.6719, 0.3263, 0.9618], ["Hf", 0.3363, 0.8196, 0.6684], ["O", 0.0124, 0.4943, 0.6369], ["O", 0.1793, 0.8377, 0.6381], ["O", 0.1712, 0.3392, 0.6345], ["O", 0.8113, 0.6525, 0.965], ["O", 0.8341, 0.4999, 0.7771], ["Hf", 0.8868, 0.7155, 0.7864], ["O", 0.479, 0.9981, 0.9634], ["O", 0.1441, 0.5627, 0.7837], ["O", 0.2131, 0.3572, 0.8436], ["O", 0.1651, 0.6406, 0.6832], ["Nd", 0.6544, 0.1207, 0.9303], ["O", 0.3367, 0.1854, 0.9627], ["O", 0.6997, 0.5901, 0.8102], ["Hf", 0.5069, 0.7155, 0.9376], ["O", 0.8519, 0.0366, 0.9053], ["Nd", 0.9046, 0.5788, 0.6712], ["O", 0.5358, 0.7555, 0.862], ["O", 0.8159, 0.5117, 0.9066], ["O", 0.4657, 0.4142, 0.8763], ["O", 0.8352, 0.8703, 0.7972], ["Nd", 0.5681, 0.4199, 0.9264], ["Nd", 0.9817, 0.2527, 0.8599], ["O", 0.6596, 0.9518, 0.8112], ["O", 0.3477, 0.8498, 0.8229], ["O", 0.6921, 0.2234, 0.7881], ["O", 0.8025, 0.7375, 0.7456], ["Hf", 0.4458, 0.4374, 0.7225], ["O", 0.2445, 0.3486, 0.7416], ["O", 0.3311, 0.152, 0.6382], ["O", 0.1308, 0.8032, 0.965], ["O", 0.0023, 0.2932, 0.6906], ["O", 0.4969, 0.9956, 0.6383], ["O", 0.155, 0.336, 0.9626], ["O", 0.4873, 0.8657, 0.9127], ["Hf", 0.1621, 0.5042, 0.9345], ["O", 0.9931, 0.0493, 0.7549], ["O", 0.3426, 0.6625, 0.6378], ["O", 0.2427, 0.6313, 0.8626], ["Hf", 0.6226, 0.3848, 0.795], ["O", 0.6728, 0.9661, 0.7487], ["Nd", 0.0327, 0.6587, 0.8675], ["Hf", 0.8327, 0.0492, 0.7814], ["Hf", 0.514, 0.1915, 0.6666], ["O", 0.0105, 0.0078, 0.9629], ["O", 0.4783, 0.2159, 0.8188], ["Hf", 0.6592, 0.7615, 0.8278], ["O", 0.1192, 0.6426, 0.9144], ["O", 0.013, 0.0015, 0.637], ["O", 0.3228, 0.6582, 0.9641], ["O", 0.6447, 0.1537, 0.6919], ["O", 0.1539, 0.1339, 0.9051], ["O", 0.8312, 0.9222, 0.7054], ["O", 0.4946, 0.3051, 0.6985], ["Hf", 0.0252, 0.1574, 0.9339], ["Hf", 0.5269, 0.0432, 0.8147], ["O", 0.6153, 0.6159, 0.6984], ["Nd", 0.2493, 0.9884, 0.9316], ["Nd", 0.3527, 0.1728, 0.8672], ["O", 0.5072, 0.8102, 0.6891]]}, "structure_after_r2scan": {"lattice_angstrom": [[9.228, 5.328, 0.0], [-9.228, 5.328, 0.0], [0.0, 0.0, 45.614]], "sites_fractional": [["Si", 0.0023, 0.4952, 0.6008], ["Si", 0.1684, 0.8314, 0.6015], ["Si", 0.0016, 0.9985, 0.6013], ["Si", 0.1682, 0.3314, 0.5997], ["Si", 0.3361, 0.6636, 0.6006], ["Si", 0.3332, 0.1639, 0.6015], ["Si", 0.5019, 0.4973, 0.5998], ["Si", 0.668, 0.8302, 0.6013], ["Si", 0.5022, 0.9988, 0.6018], ["Si", 0.6685, 0.3323, 0.6018], ["Si", 0.8345, 0.6655, 0.6009], ["Si", 0.8374, 0.1681, 0.6002], ["C", 0.1691, 0.6651, 0.588], ["C", 0.335, 0.9982, 0.5879], ["C", 0.1683, 0.1645, 0.5873], ["C", 0.3356, 0.4991, 0.5866], ["C", 0.5014, 0.8322, 0.5879], ["C", 0.5005, 0.3298, 0.5877], ["C", 0.6683, 0.6654, 0.5869], ["C", 0.8343, 0.9975, 0.5878], ["C", 0.6671, 0.1653, 0.5876], ["C", 0.8354, 0.4979, 0.5878], ["C", 0.0026, 0.8322, 0.5875], ["C", 0.0029, 0.3326, 0.586], ["Si", 0.1671, 0.6664, 0.5459], ["Si", 0.3336, 0.9998, 0.546], ["Si", 0.167, 0.1661, 0.5457], ["Si", 0.3336, 0.5002, 0.5454], ["Si", 0.5002, 0.8333, 0.5459], ["Si", 0.4998, 0.3322, 0.5458], ["Si", 0.6671, 0.6668, 0.5456], ["Si", 0.8334, 0.9991, 0.5459], ["Si", 0.6662, 0.1664, 0.546], ["Si", 0.8335, 0.4992, 0.546], ["Si", 0.0006, 0.8332, 0.5459], ["Si", 0.0003, 0.3334, 0.5452], ["C", 0.1667, 0.5, 0.5319], ["C", 0.3333, 0.8333, 0.5319], ["C", 0.1667, 1.0, 0.5319], ["C", 0.3333, 0.3333, 0.5319], ["C", 0.5, 0.6667, 0.5319], ["C", 0.5, 0.1667, 0.5319], ["C", 0.6667, 0.5, 0.5319], ["C", 0.8333, 0.8333, 0.5319], ["C", 0.6667, 1.0, 0.5319], ["C", 0.8333, 0.3333, 0.5319], ["C", 0.0, 0.6667, 0.5319], ["C", 0.0, 0.1667, 0.5319], ["Si", 0.1667, 0.5, 0.4904], ["Si", 0.3333, 0.8333, 0.4904], ["Si", 0.1667, 1.0, 0.4904], ["Si", 0.3333, 0.3333, 0.4904], ["Si", 0.5, 0.6667, 0.4904], ["Si", 0.5, 0.1667, 0.4904], ["Si", 0.6667, 0.5, 0.4904], ["Si", 0.8333, 0.8333, 0.4904], ["Si", 0.6667, 1.0, 0.4904], ["Si", 0.8333, 0.3333, 0.4904], ["Si", 0.0, 0.6667, 0.4904], ["Si", 0.0, 0.1667, 0.4904], ["C", 0.1667, 0.6667, 0.4766], ["C", 0.3333, 0.0, 0.4766], ["C", 0.1667, 0.1667, 0.4766], ["C", 0.3333, 0.5, 0.4766], ["C", 0.5, 0.8333, 0.4766], ["C", 0.5, 0.3333, 0.4766], ["C", 0.6667, 0.6667, 0.4766], ["C", 0.8333, 0.0, 0.4766], ["C", 0.6667, 0.1667, 0.4766], ["C", 0.8333, 0.5, 0.4766], ["C", 0.0, 0.8333, 0.4766], ["C", 0.0, 0.3333, 0.4766], ["Si", 0.1667, 0.6667, 0.4352], ["Si", 0.3333, 0.0, 0.4352], ["Si", 0.1667, 0.1667, 0.4352], ["Si", 0.3333, 0.5, 0.4352], ["Si", 0.5, 0.8333, 0.4352], ["Si", 0.5, 0.3333, 0.4352], ["Si", 0.6667, 0.6667, 0.4352], ["Si", 0.8333, 0.0, 0.4352], ["Si", 0.6667, 0.1667, 0.4352], ["Si", 0.8333, 0.5, 0.4352], ["Si", 0.0, 0.8333, 0.4352], ["Si", 0.0, 0.3333, 0.4352], ["C", 1.0, 0.5, 0.4215], ["C", 0.1667, 0.8333, 0.4215], ["C", 0.0, 0.0, 0.4215], ["C", 0.1667, 0.3333, 0.4215], ["C", 0.3333, 0.6667, 0.4215], ["C", 0.3333, 0.1667, 0.4215], ["C", 0.5, 0.5, 0.4215], ["C", 0.6667, 0.8333, 0.4215], ["C", 0.5, 1.0, 0.4215], ["C", 0.6667, 0.3333, 0.4215], ["C", 0.8333, 0.6667, 0.4215], ["C", 0.8333, 0.1667, 0.4215], ["Si", 1.0, 0.5, 0.38], ["Si", 0.1667, 0.8333, 0.38], ["Si", 0.0, 0.0, 0.38], ["Si", 0.1667, 0.3333, 0.38], ["Si", 0.3333, 0.6667, 0.38], ["Si", 0.3333, 0.1667, 0.38], ["Si", 0.5, 0.5, 0.38], ["Si", 0.6667, 0.8333, 0.38], ["Si", 0.5, 1.0, 0.38], ["Si", 0.6667, 0.3333, 0.38], ["Si", 0.8333, 0.6667, 0.38], ["Si", 0.8333, 0.1667, 0.38], ["C", 0.1667, 0.6667, 0.3662], ["C", 0.3333, 0.0, 0.3662], ["C", 0.1667, 0.1667, 0.3662], ["C", 0.3333, 0.5, 0.3662], ["C", 0.5, 0.8333, 0.3662], ["C", 0.5, 0.3333, 0.3662], ["C", 0.6667, 0.6667, 0.3662], ["C", 0.8333, 0.0, 0.3662], ["C", 0.6667, 0.1667, 0.3662], ["C", 0.8333, 0.5, 0.3662], ["C", 0.0, 0.8333, 0.3662], ["C", 0.0, 0.3333, 0.3662], ["H", 0.1667, 0.6667, 0.3427], ["H", 0.3333, 0.0, 0.3427], ["H", 0.1667, 0.1667, 0.3427], ["H", 0.3333, 0.5, 0.3427], ["H", 0.5, 0.8333, 0.3427], ["H", 0.5, 0.3333, 0.3427], ["H", 0.6667, 0.6667, 0.3427], ["H", 0.8333, 0.0, 0.3427], ["H", 0.6667, 0.1667, 0.3427], ["H", 0.8333, 0.5, 0.3427], ["H", 0.0, 0.8333, 0.3427], ["H", 0.0, 0.3333, 0.3427], ["Si", 0.9981, 0.5005, 0.0008], ["Si", 0.1599, 0.831, 0.0005], ["Si", 0.0001, 0.0011, 0.9994], ["Si", 0.1648, 0.3344, 0.9998], ["Si", 0.3307, 0.6675, 0.0011], ["Si", 0.3334, 0.1728, 0.9988], ["Si", 0.4989, 0.5066, 0.9988], ["Si", 0.6663, 0.8393, 0.0008], ["Si", 0.4926, 0.0001, 0.9996], ["Si", 0.6661, 0.3324, 0.998], ["Si", 0.8266, 0.6654, 0.0009], ["Si", 0.8357, 0.1672, 0.9986], ["C", 0.1648, 0.6671, 0.0141], ["C", 0.3277, 0.0012, 0.0133], ["C", 0.1655, 0.1689, 0.0133], ["C", 0.3308, 0.5003, 0.0135], ["C", 0.4967, 0.835, 0.0138], ["C", 0.5018, 0.3386, 0.0123], ["C", 0.6638, 0.6703, 0.0139], ["C", 0.8348, 0.0024, 0.0136], ["C", 0.6658, 0.1656, 0.0123], ["C", 0.8311, 0.4993, 0.0135], ["C", 0.9953, 0.833, 0.0137], ["C", 0.9988, 0.3344, 0.0135], ["Si", 0.1665, 0.6668, 0.0554], ["Si", 0.3322, 0.0003, 0.0548], ["Si", 0.1665, 0.1671, 0.0548], ["Si", 0.3329, 0.4995, 0.055], ["Si", 0.4992, 0.8337, 0.0551], ["Si", 0.5006, 0.3345, 0.0543], ["Si", 0.666, 0.6671, 0.0551], ["Si", 0.8338, 0.0005, 0.055], ["Si", 0.6667, 0.1665, 0.0544], ["Si", 0.8326, 0.4992, 0.055], ["Si", 0.999, 0.8336, 0.0551], ["Si", 0.9995, 0.3331, 0.055], ["C", 0.1667, 0.5, 0.0689], ["C", 0.3333, 0.8333, 0.0689], ["C", 0.1667, 1.0, 0.0689], ["C", 0.3333, 0.3333, 0.0689], ["C", 0.5, 0.6667, 0.0689], ["C", 0.5, 0.1667, 0.0689], ["C", 0.6667, 0.5, 0.0689], ["C", 0.8333, 0.8333, 0.0689], ["C", 0.6667, 1.0, 0.0689], ["C", 0.8333, 0.3333, 0.0689], ["C", 0.0, 0.6667, 0.0689], ["C", 0.0, 0.1667, 0.0689], ["Si", 0.1667, 0.5, 0.1104], ["Si", 0.3333, 0.8333, 0.1104], ["Si", 0.1667, 1.0, 0.1104], ["Si", 0.3333, 0.3333, 0.1104], ["Si", 0.5, 0.6667, 0.1104], ["Si", 0.5, 0.1667, 0.1104], ["Si", 0.6667, 0.5, 0.1104], ["Si", 0.8333, 0.8333, 0.1104], ["Si", 0.6667, 1.0, 0.1104], ["Si", 0.8333, 0.3333, 0.1104], ["Si", 0.0, 0.6667, 0.1104], ["Si", 0.0, 0.1667, 0.1104], ["C", 0.1667, 0.6667, 0.1242], ["C", 0.3333, 0.0, 0.1242], ["C", 0.1667, 0.1667, 0.1242], ["C", 0.3333, 0.5, 0.1242], ["C", 0.5, 0.8333, 0.1242], ["C", 0.5, 0.3333, 0.1242], ["C", 0.6667, 0.6667, 0.1242], ["C", 0.8333, 0.0, 0.1242], ["C", 0.6667, 0.1667, 0.1242], ["C", 0.8333, 0.5, 0.1242], ["C", 0.0, 0.8333, 0.1242], ["C", 0.0, 0.3333, 0.1242], ["Si", 0.1667, 0.6667, 0.1656], ["Si", 0.3333, 0.0, 0.1656], ["Si", 0.1667, 0.1667, 0.1656], ["Si", 0.3333, 0.5, 0.1656], ["Si", 0.5, 0.8333, 0.1656], ["Si", 0.5, 0.3333, 0.1656], ["Si", 0.6667, 0.6667, 0.1656], ["Si", 0.8333, 0.0, 0.1656], ["Si", 0.6667, 0.1667, 0.1656], ["Si", 0.8333, 0.5, 0.1656], ["Si", 0.0, 0.8333, 0.1656], ["Si", 0.0, 0.3333, 0.1656], ["C", 1.0, 0.5, 0.1793], ["C", 0.1667, 0.8333, 0.1793], ["C", 0.0, 0.0, 0.1793], ["C", 0.1667, 0.3333, 0.1793], ["C", 0.3333, 0.6667, 0.1793], ["C", 0.3333, 0.1667, 0.1793], ["C", 0.5, 0.5, 0.1793], ["C", 0.6667, 0.8333, 0.1793], ["C", 0.5, 1.0, 0.1793], ["C", 0.6667, 0.3333, 0.1793], ["C", 0.8333, 0.6667, 0.1793], ["C", 0.8333, 0.1667, 0.1793], ["Si", 1.0, 0.5, 0.2208], ["Si", 0.1667, 0.8333, 0.2208], ["Si", 0.0, 0.0, 0.2208], ["Si", 0.1667, 0.3333, 0.2208], ["Si", 0.3333, 0.6667, 0.2208], ["Si", 0.3333, 0.1667, 0.2208], ["Si", 0.5, 0.5, 0.2208], ["Si", 0.6667, 0.8333, 0.2208], ["Si", 0.5, 1.0, 0.2208], ["Si", 0.6667, 0.3333, 0.2208], ["Si", 0.8333, 0.6667, 0.2208], ["Si", 0.8333, 0.1667, 0.2208], ["C", 0.1667, 0.6667, 0.2346], ["C", 0.3333, 0.0, 0.2346], ["C", 0.1667, 0.1667, 0.2346], ["C", 0.3333, 0.5, 0.2346], ["C", 0.5, 0.8333, 0.2346], ["C", 0.5, 0.3333, 0.2346], ["C", 0.6667, 0.6667, 0.2346], ["C", 0.8333, 0.0, 0.2346], ["C", 0.6667, 0.1667, 0.2346], ["C", 0.8333, 0.5, 0.2346], ["C", 0.0, 0.8333, 0.2346], ["C", 0.0, 0.3333, 0.2346], ["H", 0.1667, 0.6667, 0.2581], ["H", 0.3333, 0.0, 0.2581], ["H", 0.1667, 0.1667, 0.2581], ["H", 0.3333, 0.5, 0.2581], ["H", 0.5, 0.8333, 0.2581], ["H", 0.5, 0.3333, 0.2581], ["H", 0.6667, 0.6667, 0.2581], ["H", 0.8333, 0.0, 0.2581], ["H", 0.6667, 0.1667, 0.2581], ["H", 0.8333, 0.5, 0.2581], ["H", 0.0, 0.8333, 0.2581], ["H", 0.0, 0.3333, 0.2581], ["O", 0.3458, 0.557, 0.9109], ["Hf", 0.9574, 0.645, 0.9381], ["O", 0.0694, 0.8203, 0.7584], ["Hf", 0.4116, 0.8589, 0.8724], ["O", 0.1188, 0.0902, 0.7023], ["O", 0.5005, 0.5316, 0.963], ["O", 0.9556, 0.2806, 0.7577], ["Hf", 0.1493, 0.9972, 0.6661], ["O", 0.9285, 0.2109, 0.8116], ["O", 0.9452, 0.4433, 0.8371], ["Nd", 0.7487, 0.0333, 0.6712], ["O", 0.3342, 0.9925, 0.6852], ["O", 0.3328, 0.4813, 0.6876], ["O", 0.6592, 0.8504, 0.965], ["O", 0.5515, 0.0637, 0.8562], ["O", 0.0207, 0.8126, 0.6897], ["O", 0.654, 0.6889, 0.9141], ["Hf", 0.3785, 0.5419, 0.8653], ["O", 0.5028, 0.5002, 0.6354], ["Hf", 0.9778, 0.8932, 0.7261], ["Hf", 0.5162, 0.6411, 0.6638], ["Hf", 0.2122, 0.7947, 0.7884], ["O", 0.8346, 0.6651, 0.6363], ["O", 0.8222, 0.8001, 0.8563], ["O", 0.6618, 0.3297, 0.6382], ["Nd", 0.2918, 0.4688, 0.7902], ["O", 0.9966, 0.8187, 0.9105], ["Nd", 0.5538, 0.1437, 0.7395], ["Hf", 0.0621, 0.2273, 0.7281], ["O", 0.0068, 0.5081, 0.9641], ["Hf", 0.147, 0.4465, 0.6664], ["Hf", 0.9377, 0.3996, 0.7943], ["O", 0.8468, 0.179, 0.635], ["O", 0.394, 0.9784, 0.7716], ["O", 0.2605, 0.9168, 0.8795], ["Hf", 0.8327, 0.8425, 0.8977], ["Hf", 0.6366, 0.7878, 0.7294], ["O", 0.5297, 0.3598, 0.7571], ["O", 0.4633, 0.5956, 0.8209], ["O", 0.851, 0.1669, 0.9625], ["O", 0.4799, 0.6094, 0.7503], ["O", 0.6564, 0.8206, 0.6379], ["O", 0.0381, 0.3352, 0.9098], ["O", 0.4945, 0.1893, 0.9092], ["O", 0.0531, 0.7669, 0.8153], ["O", 0.6708, 0.3261, 0.962], ["Hf", 0.3326, 0.8171, 0.6684], ["O", 0.0123, 0.4926, 0.6371], ["O", 0.1761, 0.8334, 0.6385], ["O", 0.1721, 0.3374, 0.6351], ["O", 0.8147, 0.6509, 0.9651], ["O", 0.8444, 0.5134, 0.7798], ["Hf", 0.8889, 0.7304, 0.7877], ["O", 0.4772, 0.9991, 0.9639], ["O", 0.1508, 0.5772, 0.7854], ["O", 0.2149, 0.3732, 0.8414], ["O", 0.1638, 0.6383, 0.6838], ["Nd", 0.6556, 0.1229, 0.9327], ["O", 0.3353, 0.1835, 0.9635], ["O", 0.6975, 0.5996, 0.8091], ["Hf", 0.5102, 0.7186, 0.9373], ["O", 0.8626, 0.0418, 0.904], ["Nd", 0.9146, 0.5853, 0.6698], ["O", 0.5465, 0.7662, 0.8632], ["O", 0.8237, 0.5248, 0.9066], ["O", 0.4671, 0.4226, 0.8778], ["O", 0.8469, 0.8899, 0.7996], ["Nd", 0.585, 0.4329, 0.9266], ["Nd", 0.9918, 0.276, 0.8608], ["O", 0.6491, 0.9495, 0.8097], ["O", 0.3468, 0.8631, 0.8227], ["O", 0.6926, 0.2325, 0.7859], ["O", 0.7924, 0.7475, 0.7478], ["Hf", 0.4489, 0.4387, 0.7224], ["O", 0.2556, 0.3414, 0.7443], ["O", 0.3302, 0.1508, 0.6386], ["O", 0.1376, 0.8131, 0.9647], ["O", 0.0024, 0.2935, 0.692], ["O", 0.498, 0.9956, 0.6389], ["O", 0.1566, 0.338, 0.9629], ["O", 0.4963, 0.8768, 0.9129], ["Hf", 0.1658, 0.5082, 0.935], ["O", 0.9833, 0.0506, 0.7537], ["O", 0.342, 0.6615, 0.6383], ["O", 0.2533, 0.6479, 0.8632], ["Hf", 0.6291, 0.3947, 0.7945], ["O", 0.6715, 0.9759, 0.7482], ["Nd", 0.0465, 0.6771, 0.8684], ["Hf", 0.829, 0.0556, 0.7815], ["Hf", 0.5126, 0.1885, 0.6664], ["O", 0.0107, 0.011, 0.9631], ["O", 0.4866, 0.2308, 0.8193], ["Hf", 0.6634, 0.7717, 0.8281], ["O", 0.1244, 0.6468, 0.9144], ["O", 0.0124, 0.9991, 0.6373], ["O", 0.3275, 0.6597, 0.9643], ["O", 0.6404, 0.1508, 0.6927], ["O", 0.1731, 0.1436, 0.9066], ["O", 0.8172, 0.9128, 0.7038], ["O", 0.489, 0.2951, 0.6998], ["Hf", 0.0346, 0.1608, 0.9335], ["Hf", 0.5274, 0.0515, 0.8133], ["O", 0.6116, 0.6147, 0.6991], ["Nd", 0.2587, 0.9982, 0.9319], ["Nd", 0.3769, 0.1835, 0.8686], ["O", 0.5043, 0.8088, 0.6899]]}, "definitions": "The barrier for holes is the channel's valence edge less the insulator's, and that for electrons is the insulator's conduction edge less the channel's. By our own rule, the glass's valence edge passes over one filled level for every 20 anions, which in oxides usually puts it 0.2 to 0.7 eV under the highest, and with nitrogen can put it further. Its conduction edge passes over up to as many empty levels that are spread over fewer than ten atoms.", "run_times": ["r²SCAN and HSE06 on the channel's crystal in our DFT code (8 atoms): 8 s on 16 vCPUs (Intel Xeon).", "melt, quench and vibrations of the glass with PET-MAD, 6 runs (97 atoms): 1,496 to 2,676 s each on 4 vCPUs (AMD EPYC).", "r²SCAN relaxation of the glass in our DFT code, 6 runs (97 atoms): 206 to 702 s each on 16 vCPUs (AMD EPYC, Intel Xeon).", "levels of the glass in our DFT code, once with HSE06 and twice with dielectric-dependent PBE0, 6 runs (97 atoms): 371 to 950 s each on 16 vCPUs (AMD EPYC, Intel Xeon).", "melt and quench of the insulator on the channel with PET-MAD, 10 runs (274 atoms): 667 to 1,677 s each on 16 vCPUs (AMD EPYC, Intel Xeon).", "r²SCAN relaxation of the stack in our DFT code, 10 runs (370 atoms): 301 to 1,087 s each on 16 vCPUs (AMD EPYC, Intel Xeon)."]}